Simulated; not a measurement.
{"formula": "C9H12N2O5", "space_group": "P2_1", "property": "Bader charges", "method": {"name": "r²SCAN+rVV10, with Bader's analysis of the density", "program": "our DFT code", "known_error": "In our tests on over 100 crystals, our DFT code's and VASP's mean charges of an element differed by 0.01 e in the median, and by about 0.3 e at most, in perchlorates, where our DFT code's match a calculation with all the electrons."}, "notes": ["Sites are numbered by element in the order of the structure's list, and are given only where an element's atoms differ by 0.05 e or more.", "A Bader charge is not an oxidation state: in a salt it's usually smaller, and in an alloy it also counts how the atoms share the space.", "Our own script averages the atoms' charges, and gives any maximum of the density on a bond between two like atoms of a non-metal or metalloid to those atoms.", "The remaining notes are on the crystal's structure and ground state.", "In a crystal of molecules, the gap in r²SCAN+rVV10 was typically 35 to 45% narrower than by G₀W₀ in our tests."], "structure": {"cell": {"a": 6.117, "b": 5.234, "c": 15.422, "beta": 101.76}, "sites": [["C", "2a", 0.0165, 0, 0.1189], ["C", "2a", 0.0913, 0.6388, 0.6403], ["C", "2a", 0.1576, 0.3023, 0.7611], ["C", "2a", 0.1674, 0.8372, 0.5944], ["C", "2a", 0.185, 0.357, 0.8609], ["C", "2a", 0.2344, 0.5184, 0.7105], ["C", "2a", 0.389, 0.913, 0.6198], ["C", "2a", 0.4573, 0.5968, 0.7331], ["C", "2a", 0.4638, 0.2941, 0.3116], ["H", "2a", 0.0154, 0.7512, 0.2675], ["H", "2a", 0.0807, 0.0766, 0.3794], ["H", "2a", 0.0564, 0.9324, 0.5405], ["H", "2a", 0.2038, 0.1387, 0.9753], ["H", "2a", 0.1086, 0.9732, 0.883], ["H", "2a", 0.2594, 0.1337, 0.7548], ["H", "2a", 0.2628, 0.6126, 0.0664], ["H", "2a", 0.333, 0.475, 0.8839], ["H", "2a", 0.2735, 0.3468, 0.1085], ["H", "2a", 0.2916, 0.3546, 0.294], ["H", "2a", 0.3822, 0.044, 0.9124], ["H", "2a", 0.4288, 0.0017, 0.2135], ["O", "2a", 0.0538, 0.2161, 0.1547], ["O", "2a", 0.1329, 0.8974, 0.0704], ["O", "2a", 0.3399, 0.2356, 0.5158], ["O", "2a", 0.3341, 0.6945, 0.3992], ["O", "2a", 0.3486, 0.4527, 0.0706], ["N", "2a", 0.2208, 0.1142, 0.911], ["N", "2a", 0.4708, 0.1283, 0.5755]], "relaxed_in": "r²SCAN+rVV10", "starting_structure": "a measured one from the Crystallography Open Database"}, "values": {"mean_charges_e": {"C": 0.25, "H": 0.28, "O": -0.97, "N": -0.4}, "charges_of_unlike_sites_e": {"C1": 1.76, "C2": -0.01, "C3": 0.01, "C4": 0.01, "C5": 0.31, "C6": -0.02, "C7": 0.22, "C8": -0.04, "C9": 0.0, "H1": 0.06, "H2": 0.11, "H3": 0.13, "H4": 0.5, "H5": 0.52, "H6": 0.05, "H7": 0.63, "H8": 0.07, "H9": 0.63, "H10": 0.12, "H11": 0.53, "H12": 0.06, "O1": -1.28, "O2": -1.29, "O3": -0.49, "O4": -0.5, "O5": -1.27, "N1": -1.18, "N2": 0.37}, "mean_basin_volumes_Å3": {"C": 9.2, "H": 4.4, "O": 16.8, "N": 9.8}}, "ground_state": {"method": "r²SCAN+rVV10", "program": "our DFT code", "energy_above_hull_meV_per_atom": 265, "magnetic_order": "none"}, "notes_on_the_results": {"notes": ["The remaining notes are on the crystal's structure and ground state.", "Its volume ends 5% smaller than in the measured structure from which it began. The calculation leaves out thermal and zero-point expansion."]}, "run_times": {"this_property": ["Our DFT code, r²SCAN+rVV10 single point with Bader charges (56 atoms, 80 k-points): 37 s on 16 vCPUs (AMD EPYC)."]}}